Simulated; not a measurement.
{"formula": "C12H9I2N3Pb", "space_group": "Cc", "property": "electric field gradients and quadrupole couplings", "method": {"name": "r²SCAN+rVV10", "program": "dft", "known_error": "In our tests on 74 crystals, 83 quadrupole couplings of various elements lay typically 10% from the measured ones, and within 25% four times in five, though small ones can be far off."}, "notes": ["The gradients are for atoms at rest. Vzz is the tensor's principal value of largest size. A coupling is the size of eQVzz/h, for the isotope's tabulated quadrupole moment Q (Stone, IAEA, INDC(NDS)-0833, 2021). A site's number counts its element's sites in the structure's order.", "Spin–orbit coupling is left out, which can move the gradients at and beside Pb and I. In our tests it moved some heavy elements' by next to nothing, and Bi's in Bi₂Se₃ by over half.", "We haven't compared a gradient at Pb with measurement, so the known error doesn't cover it.", "Our tests had no ²H, and no ¹⁴N in a molecule. Where water or a CH₃, NH₃ or NH₄ group turns, a measured coupling is an average, and can be far smaller."], "caution": "Some of these results are doubtful; see the notes after them.", "values": {"sites": {"Pb": {"Vzz_1e21_V_per_m2": 11.4, "asymmetry": 0.55}, "C1": {"Vzz_1e21_V_per_m2": -2.62, "asymmetry": 0.95}, "C2": {"Vzz_1e21_V_per_m2": 2.21, "asymmetry": 0.99}, "C3": {"Vzz_1e21_V_per_m2": 2.06, "asymmetry": 0.27}, "C4": {"Vzz_1e21_V_per_m2": 3.86, "asymmetry": 0.13}, "C5": {"Vzz_1e21_V_per_m2": 3.39, "asymmetry": 0.69}, "C6": {"Vzz_1e21_V_per_m2": 2.81, "asymmetry": 0.11}, "C7": {"Vzz_1e21_V_per_m2": 3.02, "asymmetry": 0.16}, "C8": {"Vzz_1e21_V_per_m2": 2.77, "asymmetry": 0.83}, "C9": {"Vzz_1e21_V_per_m2": 3.42, "asymmetry": 0.2}, "C10": {"Vzz_1e21_V_per_m2": 3.04, "asymmetry": 0.15}, "C11": {"Vzz_1e21_V_per_m2": -1.79, "asymmetry": 0.62}, "C12": {"Vzz_1e21_V_per_m2": 0.95, "asymmetry": 0.16}, "N1": {"Vzz_1e21_V_per_m2": -8.58, "asymmetry": 0.22, "isotope": "14N", "quadrupole_coupling_size_MHz": 4.24, "highest_NQR_line_MHz": 3.41}, "N2": {"Vzz_1e21_V_per_m2": -6.7, "asymmetry": 0.03, "isotope": "14N", "quadrupole_coupling_size_MHz": 3.31, "highest_NQR_line_MHz": 2.51}, "N3": {"Vzz_1e21_V_per_m2": -6.71, "asymmetry": 0.09, "isotope": "14N", "quadrupole_coupling_size_MHz": 3.31, "highest_NQR_line_MHz": 2.56}, "H1": {"Vzz_1e21_V_per_m2": 3.64, "asymmetry": 0.19, "isotope": "2H", "quadrupole_coupling_size_MHz": 0.252, "highest_NQR_line_MHz": 0.201}, "H2": {"Vzz_1e21_V_per_m2": 3.66, "asymmetry": 0.2, "isotope": "2H", "quadrupole_coupling_size_MHz": 0.253, "highest_NQR_line_MHz": 0.202}, "H3": {"Vzz_1e21_V_per_m2": 2.74, "asymmetry": 0.07, "isotope": "2H", "quadrupole_coupling_size_MHz": 0.19, "highest_NQR_line_MHz": 0.146}, "H4": {"Vzz_1e21_V_per_m2": 2.71, "asymmetry": 0.07, "isotope": "2H", "quadrupole_coupling_size_MHz": 0.188, "highest_NQR_line_MHz": 0.144}, "H5": {"Vzz_1e21_V_per_m2": 2.89, "asymmetry": 0.06, "isotope": "2H", "quadrupole_coupling_size_MHz": 0.2, "highest_NQR_line_MHz": 0.153}, "H6": {"Vzz_1e21_V_per_m2": 2.88, "asymmetry": 0.06, "isotope": "2H", "quadrupole_coupling_size_MHz": 0.199, "highest_NQR_line_MHz": 0.152}, "H7": {"Vzz_1e21_V_per_m2": 2.76, "asymmetry": 0.08, "isotope": "2H", "quadrupole_coupling_size_MHz": 0.191, "highest_NQR_line_MHz": 0.147}, "H8": {"Vzz_1e21_V_per_m2": 2.75, "asymmetry": 0.06, "isotope": "2H", "quadrupole_coupling_size_MHz": 0.19, "highest_NQR_line_MHz": 0.145}, "H9": {"Vzz_1e21_V_per_m2": 2.82, "asymmetry": 0.11, "isotope": "2H", "quadrupole_coupling_size_MHz": 0.195, "highest_NQR_line_MHz": 0.152}, "I1": {"Vzz_1e21_V_per_m2": -16.0, "asymmetry": 0.65, "Vzz_axis": "at 63° to the line to its nearest atom, an H", "isotope": "127I", "quadrupole_coupling_size_MHz": 267, "highest_NQR_line_MHz": 74.8}, "I2": {"Vzz_1e21_V_per_m2": -16.9, "asymmetry": 0.4, "Vzz_axis": "at 74° to the line to its nearest atom, an H", "isotope": "127I", "quadrupole_coupling_size_MHz": 281, "highest_NQR_line_MHz": 82.0}}}, "structure": {"cell": {"a": 9.89, "b": 19.403, "c": 8.159, "beta": 115.74}, "sites": [["Pb", "4a", 0.0049, 0.0427, 0.0054], ["C", "4a", 0.0188, 0.3407, 0.0823], ["C", "4a", 0.0345, 0.7869, 0.5939], ["C", "4a", 0.057, 0.277, 0.1857], ["C", "4a", 0.1179, 0.2752, 0.3765], ["C", "4a", 0.1369, 0.1529, 0.3661], ["C", "4a", 0.1574, 0.2132, 0.4671], ["C", "4a", 0.339, 0.2935, 0.0269], ["C", "4a", 0.365, 0.353, 0.1338], ["C", "4a", 0.3749, 0.2303, 0.1101], ["C", "4a", 0.4371, 0.2258, 0.302], ["C", "4a", 0.4656, 0.289, 0.3989], ["C", "4a", 0.4669, 0.1624, 0.3953], ["N", "4a", 0.0326, 0.4014, 0.1683], ["N", "4a", 0.0765, 0.1529, 0.1861], ["N", "4a", 0.4277, 0.3506, 0.3138], ["H", "4a", 0.0097, 0.4456, 0.0964], ["H", "4a", 0.0824, 0.4064, 0.3048], ["H", "4a", 0.1355, 0.3224, 0.4546], ["H", "4a", 0.171, 0.1033, 0.4335], ["H", "4a", 0.2046, 0.2101, 0.6141], ["H", "4a", 0.2898, 0.2991, 0.8803], ["H", "4a", 0.3328, 0.4034, 0.0711], ["H", "4a", 0.3541, 0.1831, 0.0313], ["H", "4a", 0.4425, 0.115, 0.3171], ["I", "4a", 0.2585, 0.0444, 0.862], ["I", "4a", 0.2531, 0.4469, 0.6624]], "relaxed_in": "r²SCAN+rVV10", "starting_structure": "a measured one from the Crystallography Open Database"}, "ground_state": {"method": "r²SCAN+rVV10", "program": "dft", "energy_above_hull_meV_per_atom": 147, "magnetic_order": "none"}, "notes_on_the_results": {"notes": ["By Löwdin's projections, I1's p orbital along the axis of Vzz holds 1.92 electrons, and the two across it 1.76 each on average; I2's p orbital along the axis of Vzz holds 1.93 electrons, and the two across it 1.78 each on average. These counts move charge from anions to cations, so they compare only between sites with like neighbours, and to about 0.03 electron. In our tests an imbalance of under 0.2 electron followed the gradient poorly.", "Where the asymmetry is near 1, Vzz's sign and axis say little.", "The remaining notes are on the crystal's structure and ground state.", "Spin–orbit coupling narrows the gap in r²SCAN+rVV10 little, if at all. In our tests on such compounds of Pb, Bi or Po, that gap was typically 20 to 30% narrower than HSE06's, which may itself be too wide."]}, "run_times": {"this_property": ["r²SCAN+rVV10 single point with electric field gradients (54 atoms, 63 k-points): 42 s on 16 vCPUs (AMD EPYC).", "r²SCAN+rVV10 single point (54 atoms, 63 k-points): 61 s on 16 vCPUs (AMD EPYC).", "Together these used 27 vCPU-minutes."]}}